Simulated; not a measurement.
{"formula": "FeInO3", "space_group": "R-3c", "property": "random alloy", "of": {"alloy": "(Fe1-xInx)2O3", "x": 0.5}, "method": {"name": "r²SCAN+U (U = 2.5 eV on Fe) on a special quasirandom cell of 60 atoms, at 0 K and without the entropy of mixing; the gap is HSE06's without spin–orbit coupling, from that cell's highest filled level to its lowest empty one", "program": "The DFT code, and icet 4.0 for the arrangement", "known_error": "In our tests on 44 magnetic insulators of 3d metals, HSE06 missed the measured gap, mostly an edge of absorption, by 0.7 eV on average, and was usually too wide."}, "notes": ["The gap is that of one small arrangement, whose outermost levels may lie on a few atoms, so it can differ in a larger cell.", "r²SCAN+U can choose the wrong magnetic order for an end member, or give one to a crystal that really has none.", "The distances are means over each shared site's 6 nearest atoms.", "The formation energy is relative to Fe's fitted energy, tetragonal In and O₂'s fitted energy."], "structure": {"cell": {"a": 5.294, "c": 14.168}, "sites": [[{"Fe": 0.5, "In": 0.5}, "12c", 0, 0, 0.1431], ["O", "18e", 0.3009, 0, 0.25]], "relaxed_in": "r²SCAN+U", "starting_structure": "one between the relaxed Fe2O3 and In2O3, both begun in the structure of Fe2O3, which is a measured one from the Crystallography Open Database"}, "values": {"band_gap_eV": 3.52, "mixing_energy_meV_per_atom": 44.6, "interaction_parameter_eV_per_shared_site": 0.446, "formation_energy_eV_per_atom": -1.766, "net_spin_moment_μB_per_atom": 0.0, "mean_sizes_of_spin_moments_in_atomic_spheres_μB": {"Fe": 3.94, "O": 0.08}, "density_g_per_cm3": 6.34, "volume_Å3_per_atom": 11.46, "volume_above_vegards_law_percent": 0.6, "mean_nearest_neighbour_distances_Å": {"Fe–O": 2.07, "In–O": 2.17}}, "ground_state": {"method": "r²SCAN+U", "program": "dft", "energy_above_hull_meV_per_atom": 55}, "notes_on_the_results": {"notes": ["Among measured and predicted phases the hull is of Fe2O3 (R-3c) and In2O3 (Ia-3), and lies 10 meV per atom below the end members in this structure, from which the mixing energy is taken.", "The cell's spins were started in the antiferromagnetic order that was found for Fe2O3. No other start was tried, so a lower state may exist, and a real alloy's spins may be disordered. The mixing energy is taken from each end member's own lowest state, which for In2O3 has no moments.", "The structure is the supercell's average, in Fe2O3's symmetry, and the atoms lie up to 0.19 Å from its sites. A learned potential took the relaxation's first steps, and DFT finished it.", "Another structure of this formula, a measured one (COD 2009424) in space group P6_3/mmc, lies 43 meV per atom below the crystal. That structure has a formation energy of −1.810 eV per atom and 11.8 Å³ per atom, and is listed with 10 atoms in its primitive cell. On its own mesh of k-points, that structure's gap is 2.0 eV in r²SCAN+U (a full calculation may find another magnetic order, and a gap that differs by about 1 eV)."]}, "run_times": {"this_property": ["r²SCAN+U single point, 18 runs: from 4 s (10 atoms, 108 k-points, spin-polarised, light settings) to 15 s (10 atoms, 432 k-points, spin-polarised) on 4 vCPUs, summing to 2.4 min.", "r²SCAN+U relaxation (10 atoms, 108 k-points, spin-polarised, 5 steps): 8 s on 4 vCPUs (Intel Xeon 6975P-C).", "r²SCAN+U relaxation (10 atoms, 108 k-points, spin-polarised, 6 steps): 4 s on 16 vCPUs (AMD EPYC 9R45).", "r²SCAN+U single point with band energies, 3 runs (10 atoms, 432 k-points, spin-polarised): from 12 s (bands at 61 k-points) to 25 s (bands at 94 k-points) on 4 vCPUs, summing to 59 s.", "The learned potential PET-MAD, first guess at the structure, which DFT may not use (10 atoms): 13 s on 4 vCPUs (AMD EPYC).", "r²SCAN single point, 2 runs (10 atoms): 9 s (4×4×4 k-mesh, spin-polarised) and 10 s (7×7×7 k-mesh) on 4 vCPUs (Intel Xeon).", "r²SCAN relaxation (10 atoms, 4×4×4 k-mesh, 4 steps): 8 s on 4 vCPUs (Intel Xeon).", "r²SCAN single point with band energies, 3 runs (10 atoms, 7×7×7 k-mesh): from 11 s (bands at 19 k-points) to 15 s (bands at 61 k-points) on 4 vCPUs (Intel Xeon), summing to 38 s.", "The learned potential PET-OMat, relaxations of the shaken end members, with the choice of their supercell (60 atoms): 21 s on 4 vCPUs (AMD EPYC).", "icet and the learned potential PET-OMat, search for a special quasirandom structure, and its relaxation to start DFT from (60 atoms): 23 s on 4 vCPUs (AMD EPYC).", "r²SCAN+U relaxation (60 atoms, 3×3×3 k-mesh, spin-polarised, 5 steps): 5.4 min on 16 vCPUs (Intel Xeon).", "r²SCAN+U single point (60 atoms, 4×4×4 k-mesh, spin-polarised): 3.2 min on 16 vCPUs (Intel Xeon).", "r²SCAN+U single point with band energies, 2 runs (60 atoms, 4×4×4 k-mesh, spin-polarised): 3.4 min (bands at 67 k-points) and 6.0 min (bands at 96 k-points) on 16 vCPUs.", "HSE06 single point with band energies (60 atoms, 8 k-points, bands at 3 k-points, spin-polarised): 2.2 min on 32 vCPUs (AMD EPYC).", "Together these used 6.4 vCPU-hours.", "Its runs, timed or not, include those on its pure end members."]}}